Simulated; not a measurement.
{"formula": "LaNiZn11", "space_group": "C2/m", "property": "optical response and colour of a metal", "method": {"name": "r²SCAN", "program": "dft", "known_error": "In our tests on 21 metals, its reflectance near 633 nm missed the measured one by 4 percentage points in the median, but by 19 to 28 in copper, TiN and AuAl₂, and in an earlier test by 38 in VN."}, "notes": ["The spectrum is that of independent particles, without local fields or spin–orbit coupling. The free electrons' damping isn't calculated, but taken as 0.1 eV. The transitions between bands are smeared by 0.1 eV, and their lifetimes, which would smooth peaks and dips, are left out.", "A reflectance is a flat surface's at normal incidence, and the colour is that of its mirror reflection in daylight. They and ε are means over polarisations. The film is free-standing and has that mean ε, and the sunlight is AM1.5G. The sphere is far smaller than the wavelength, and a value for a range is a mean over photon energy.", "r²SCAN misplaces the f levels of La, so the transitions from or to them are unreliable.", "The lowest plasmon is taken as the first energy at which ε₁ rises through zero with an ε₂ under 2, or under 5 if that zero is sharp. The strongest peak of energy loss can lie far higher. Over 8 eV ε₁ often grazes zero, so the plasmon can be many eV wide, and another zero could have counted. Its energy hasn't been tested against measurement."], "values": {"unscreened_plasma_energy_of_free_electrons_eV": 4.68, "least_unscreened_plasma_energy_over_polarisations_eV": 4.07, "polarisation_of_plasmon_and_onset": "in the direction in which the crystal conducts best", "lowest_plasmon_eV": 12.49, "interband_onset_eV": null, "reflectance_percent": {"450 nm": 66, "550 nm": 66, "633 nm": 64, "650 nm": 63}, "permittivity_at_633_nm": {"ε1": -5.3, "ε2": 30}, "interband_ε2": {"0.5 eV": 105, "0.75 eV": 63, "1 eV": 42, "1.25 eV": 36, "1.5 eV": 27, "2 eV": 29, "3 eV": 14, "5 eV": 6.4}, "plasmonic_quality_−ε1/ε2_at_633_nm": 0.18, "colour_CIELAB": {"L*": 85, "a*": -1, "b*": -1, "C*": 1}, "sunlight_absorbed_by_an_opaque_piece_percent": 32, "daylight_through_a_10_nm_film_percent": 15, "width_of_hyperbolic_range_eV": 0.0, "absorption_of_a_small_sphere_in_water_um2_per_um3": {"400 to 700 nm": 12, "700 to 1350 nm": 4.0}, "mean_interband_ε2_from_800_to_2500_nm": 50}, "structure": {"cell": {"a": 4.979, "b": 12.622, "c": 6.791, "beta": 111.05}, "sites": [["La", "2a", 0, 0, 0], ["Ni", "2d", 0, 0.5, 0.5], ["Zn", "2c", 0, 0, 0.5], ["Zn", "4e", 0.25, 0.25, 0], ["Zn", "8j", 0.1091, 0.3889, 0.2319], ["Zn", "8j", 0.1942, 0.1743, 0.3613]], "relaxed_in": "r²SCAN", "starting_structure": "a calculated one from the Alexandria database"}, "ground_state": {"method": "r²SCAN", "program": "dft", "energy_above_hull_meV_per_atom": 63, "magnetic_order": "none"}, "notes_on_the_results": {"notes": ["The free electrons' plasma energy is 4.68 eV (5.5 along a, 4.4 perpendicular to the ab plane and 4.1 along b). The plasmon is given for light polarised in the direction in which the crystal conducts best. With the transitions between bands, the lowest plasmon lies at 12.49 eV, where that polarisation's ε₁ rises through zero and ε₂, with the free electrons' part, is 0.81.", "For light polarised in the direction in which the crystal conducts best, the ε₂ of the transitions between bands is already over 1 at 0.3 eV, the lowest energy that is looked at, so no onset is given. A clear window, in which it stays under 1 just above the plasmon, is looked for only where the plasmon lies under 5 eV.", "The absorption of a small sphere of it in water has no strong, clear peak between 0.5 and 5 eV, but rises to 72 μm² per μm³ by 5 eV. The sphere's plasmon needs ε₁ near −3.5 and a small ε₂.", "From 1.58 eV to 1.86 eV, ε₁ is negative for one polarisation and positive for another. But to count as hyperbolic it has to be larger in size than ε₂ in both, and no such range is 0.05 eV wide. Within that stretch it comes nearest at 1.72 eV, where ε is −12 + 24i at 19° from a and 1.7 + 31i at 40° from c."]}, "run_times": {"this_property": ["r²SCAN single point with independent-particle optics (13 atoms, 375 k-points, 161 bands, k·p interpolation between the k-points): 82 s on 16 vCPUs (AMD EPYC)."]}}